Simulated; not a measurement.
{"formula": "Ag9Ge2O8I", "space_group": "C2/m", "property": "Bader charges", "method": {"name": "r²SCAN, with Bader's analysis of the density", "program": "our DFT code", "known_error": "In our tests on over 100 crystals, our DFT code's and VASP's mean charges of an element differed by 0.01 e in the median, and by about 0.3 e at most, in perchlorates, where our DFT code's match a calculation with all the electrons."}, "notes": ["Sites are numbered by element in the order of the structure's list, and are given only where an element's atoms differ by 0.05 e or more.", "A Bader charge is not an oxidation state: in a salt it's usually smaller, and in an alloy it also counts how the atoms share the space.", "Our own script averages the atoms' charges, and gives any maximum of the density on a bond between two like atoms of a non-metal or metalloid to those atoms.", "Electrons between the atoms, as in an electride, count as an atom's unless the density has a maximum there.", "The values leave out spin–orbit coupling.", "The remaining notes are on the crystal's structure and ground state.", "r²SCAN puts Cu's and Ag's filled d levels too high, so such a compound's gap is typically 0.8 to 1.5 eV too narrow, and can close."], "structure": {"cell": {"a": 17.895, "b": 6.756, "c": 5.701, "beta": 105.51}, "sites": [["Ag", "2a", 0, 0, 0], ["Ag", "4h", 0, 0.2291, 0.5], ["Ag", "4i", 0.3065, 0, 0.2821], ["Ag", "8j", 0.1771, 0.2762, 0.2886], ["Ge", "4i", 0.1566, 0, 0.7781], ["O", "4i", 0.1243, 0, 0.0429], ["O", "4i", 0.2588, 0, 0.8722], ["O", "8j", 0.1239, 0.2113, 0.5988], ["I", "2b", 0, 0.5, 0]], "relaxed_in": "r²SCAN", "starting_structure": "a calculated one from the Materials Project"}, "values": {"mean_charges_e": {"Ag": 0.57, "Ge": 2.41, "O": -1.19, "I": -0.47}, "charges_of_unlike_sites_e": {"Ag1": 0.55, "Ag2": 0.54, "Ag3": 0.57, "Ag4": 0.59}, "mean_basin_volumes_Å3": {"Ag": 19.2, "Ge": 7.8, "O": 13.0, "I": 39.8}}, "ground_state": {"method": "r²SCAN", "program": "our DFT code", "energy_above_hull_meV_per_atom": 11, "magnetic_order": "none"}, "run_times": {"this_property": ["Our DFT code, r²SCAN single point with Bader charges (20 atoms, 324 k-points): 28 s on 16 vCPUs (AMD EPYC)."]}}